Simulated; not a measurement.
{"formula": "Ag2BeSnSe4", "space_group": "I-4", "property": "point defect", "of": {"defect": "Sn vacancy"}, "method": {"name": "r²SCAN+rVV10 supercell at one k-point, searched from several starting structures in PBEsol, corrected for its size, and set against HSE06's band edges", "program": "VASP 6.6.1, with our DFT code for the band edges and the permittivity, and pydefect 0.10.1 for the correction", "known_error": "This sort of defect wasn't checked systematically, but donors' levels deeper than 0.1 eV were 0.4 eV from measured ones on average, and anion vacancies' 0.6 eV; formation energies were 0.5 eV off for Schottky and Frenkel pairs, nearly all in halides, and a like calculation of neutral oxygen vacancies was 0.8 eV off."}, "notes": ["Charges from +4 to −4 were calculated, in a supercell of 48 atoms whose images lie 10.9 Å apart. There, at one mean-value k-point, away from Γ, VASP relaxed 54 defect structures with PBEsol, and then, with r²SCAN+rVV10, the best at each charge that the defect held. A relaxation stops, often at its first step in the second functional, once it is predicted to gain under 4 meV more in the first or 8 meV in the second, and that gain is counted. One that runs out of steps may have up to 50 meV left. The size correction (after Kumagai and Oba) uses a static permittivity of 10.9 to 11.1 by axis.", "The remaining notes are on the crystal's structure and ground state.", "r²SCAN+rVV10 puts Cu's and Ag's filled d levels too high, so such a compound's gap is typically 0.6 to 1.1 eV too narrow, and can close."], "caution": "Some of these results are doubtful; see the notes after them.", "structure": {"cell": {"a": 5.965, "c": 10.844}, "sites": [["Ag", "2a", 0, 0, 0], ["Ag", "2c", 0, 0.5, 0.25], ["Be", "2b", 0, 0, 0.5], ["Sn", "2d", 0, 0.5, 0.75], ["Se", "8g", 0.2159, 0.227, 0.6127]], "relaxed_in": "r²SCAN+rVV10", "starting_structure": "a calculated one from the Alexandria database"}, "values": {"host_band_gap_eV": 1.43, "stable_charges": null, "transition_levels": [{"charges": "+2/+1", "above_valence_band_eV": 0.23, "below_conduction_band_eV": 1.21}, {"charges": "+1/0", "above_valence_band_eV": null, "below_conduction_band_eV": null}, {"charges": "0/-1", "above_valence_band_eV": null, "below_conduction_band_eV": null}, {"charges": "-1/-2", "above_valence_band_eV": null, "below_conduction_band_eV": null}, {"charges": "-2/-3", "above_valence_band_eV": null, "below_conduction_band_eV": null}], "formation_energy_with_fermi_level_at_valence_band_top_eV": {"+2": 1.6, "+1": 1.82, "0": 2.28, "-1": null, "-2": null, "-3": null, "-4": null}, "formation_energy_with_fermi_level_in_mid_gap_eV": null, "growth_for_these_energies": {"favours_the_defect": "most", "chemical_potentials_from_elements_at_0_K_eV": {"Sn": -1.24}, "in_equilibrium_with": ["the phases into which the crystal would decompose, in its place", "solid SnSe₂ from the Materials Project", "solid Ag₈SnSe₆ from the Materials Project", "solid AgSe₂ (structure by analogy)"]}, "opposite_growth": {"chemical_potentials_from_elements_at_0_K_eV": {"Sn": -0.95}, "in_equilibrium_with": ["the phases into which the crystal would decompose, in its place", "solid SnSe₂ from the Materials Project", "solid Ag₈SnSe₆ from the Materials Project", "solid AgSnSe₂ from the Materials Project"], "adds_to_formation_energy_eV": 0.29}, "unpaired_electrons": {"+2": 0, "+1": 1, "0": 0, "-1": null, "-2": null, "-3": null}, "capture_of_a_carrier": {"charge_before": 1, "captures": "electron", "zero_phonon_line_eV": 0.98, "relaxation_energy_eV": 0.35, "mean_phonon_energy_meV": 24, "huang_rhys_factor": null, "classical_barrier_to_nonradiative_capture_eV": 0.28, "emission_peak_if_radiative_eV": 0.63, "emission_width_at_300_K_eV": 0.33}}, "ground_state": {"method": "r²SCAN+rVV10", "program": "our DFT code", "energy_above_hull_meV_per_atom": 15, "magnetic_order": "none"}, "notes_on_the_results": {"notes": ["Aligned by the mean electrostatic potential, HSE06's valence-band top lies 0.36 eV below r²SCAN+rVV10's, and its conduction-band bottom 0.22 eV above r²SCAN+rVV10's, whose gap is 0.85 eV with the supercell's settings. These values leave out spin–orbit coupling, which narrows the ground state's gap by 0.04 eV. Unless it is said below, a deep level stays put while those edges move, so its depth changes by that edge's shift.", "At a charge of −3, with one unpaired electron and 41% of the atoms' spin on two Se, its 4 nearest Se (at first 2.56 Å away) move about 0.25 Å inwards. At a charge of −2, with two unpaired electrons and 50% of the atoms' spin on four Se, its 4 nearest Se (at first 2.56 Å away) move about 0.2 Å inwards. At a charge of −1, with one unpaired electron and 57% of the atoms' spin on two Se, one Se atom nearby moves 1.6 Å towards the site, and then has 1 Se at 2.42 Å and 2 Ag at 2.56 to 2.65 Å. At a charge of 0, one Se atom nearby moves 2.0 Å towards the site, and then has 2 Se at 2.43 Å and 1 Ag at 2.68 Å. At a charge of +1, with one unpaired electron and 42% of the atoms' spin on one Se, one Se atom nearby moves 2.1 Å, into the empty site, and then has 2 Se at 2.43 Å and 1 Ag at 2.81 Å.", "These energies put the crystal 15 meV per atom above its competing phases of other formulas, which is within the functional's error, so it is taken as level with them, which narrows the chemical potentials' range or fixes them.", "At a charge of +1 the defect can capture an electron from the conduction-band bottom, which frees 0.98 eV. The atoms then move, by 7.4 amu^½ Å in mass-weighted distance, and give 0.35 eV to phonons, so the emission peaks at 0.63 eV. Of that relaxation, 0.05 eV is the correction for the cell's size, mostly for the ions' polarisation beyond it. The motion and its forces are only those within the cell. By the forces that set off that motion, the phonons' mean energy is 24 meV, and so the Huang–Rhys factor is 14. That makes the band 0.22 eV wide at half its height in the cold, and 0.33 eV at 300 K. The two states' parabolas cross 0.28 eV up, which is the classical barrier to capture without light. Any error in HSE06's gap passes into these energies. Stiff modes rule the phonons' mean energy, and far softer ones the atoms' motion, so that Huang–Rhys factor can't be trusted. In our tests in GaN, this method's emission peaks were 0.15 to 0.9 eV too low.", "At a charge of −2 at least one starting structure didn't settle, or rearranged the whole cell, and is left out. At a charge of −2 or above, the vacancy's holes can bond the anions around it in many ways. So further starting structures brought those anions together, or moved one towards the empty site. The most promising new structures, if any, were also relaxed in r²SCAN+rVV10, and count where it finds them clearly lower. A still lower one isn't ruled out. That near the valence-band top, and at so high a charge, (+2/+1) may not lie in the gap at all, given the error of the correction for the cell's size.", "This method gives each carrier all of its band edge's move from r²SCAN to HSE06, or none of it, though a carrier may really take a part. Carriers that several atoms near the defect share are given none, which may leave the calculated state too low at a charge of +2, +1, −1, −2 and −3. Carriers in a wide orbital are given all of it, which raises the calculated state by 2.1 eV at a charge of +4 and 1.8 eV at +3, and may be too much. So the energy at a charge of +4, +3 or −2 turns on that, and isn't settled. That leaves the list of stable charges and the levels (−1/−2) and (−2/−3) unsettled.", "With the Fermi level at the conduction-band bottom, Be on Sn's site and a distant vacancy of Be together seem to cost less, so there this vacancy may turn into such a pair. With the Fermi level at the conduction-band bottom, Ag on Sn's site and a distant vacancy of Ag together seem to cost less, so there this vacancy may turn into such a pair. The closed shell at a charge of −4 didn't come out stable, but may be, since in r²SCAN the size correction and the valence-band top's move to HSE06's come to over two thirds of its level's height.", "At a charge of −4, where it isn't stable, the last carriers may be the band's own, which only so small a cell holds near the defect. The size correction reaches 3.9 eV, so the energy at a charge of −3 and −4 is less sure. The level (+2/+1) lies inside r²SCAN's own valence band, and would leave the gap if it moved with that edge to HSE06's. The charge +1 is stable by only 0.11 eV, which is within this method's error, so it may not be stable at all. Its structure at a charge of +2 isn't described here, and may differ by bonds that are broken or made. Each charge's spin was chosen at a k-point that splits degenerate levels, and in PBEsol unless another came close there, so a higher one may be the true one. At a charge of +1 it has in effect become Se on Sn's site beside a vacancy of Se. No barrier to that change was calculated, so a plain vacancy may persist, with other levels. Only the nearest neighbours are listed, so longer bonds may be left out.", "Separate calculations, on this crystal or similar ones, suggest that, at a charge of −1, −2, −3 or −4, the vacancy may have a lower structure than this search found, in which an atom of another element has left its own site for the empty one. So the values that this is estimated to change most aren't given, and others may be off by some tenths of an eV. The other values and notes are for the structures that were found, which may persist behind a barrier that wasn't calculated."]}, "run_times": {"this_property": ["Our DFT code, r²SCAN single point, 2 runs (8 atoms): 10 s (4×4×4 k-mesh) and 19 s (200 k-points) on 4 vCPUs (AMD EPYC).", "Our DFT code, r²SCAN single point with band energies, 3 runs (8 atoms): from 12 s (5×5×5 k-mesh, bands at 4 k-points) to 32 s (128 k-points, bands at 97 k-points) on 4 vCPUs (AMD EPYC), summing to 59 s.", "Our DFT code, HSE06 single point with band energies (8 atoms, 75 k-points, bands at 2 k-points): 68 s on 16 vCPUs (AMD EPYC).", "Our DFT code, r²SCAN DFPT Γ-point phonons, permittivity and Born charges with their ground state (8 atoms, 128 k-points, 9×9×9 k-mesh for the density and further k-points of its own for the field's response): 1.9 min on 16 vCPUs (AMD EPYC).", "pydefect, finite-size charge corrections, 61 runs: 2 to 3 s each on 4 vCPUs, summing to 2.2 min.", "Its runs, timed or not, include those on the perfect crystal, and any on an element, but not those behind its hull of competing phases."]}}